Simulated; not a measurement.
{"formula": "K2VO2F3", "space_group": "Pnma", "property": "surface energy and band edges", "of": {"face": "(1 0 1)", "termination": "2 O, with K at 0.22 Å beneath it as cut"}, "method": {"name": "r²SCAN on a slab, with HSE06 for the band edges that are marked so", "program": "dft", "known_error": "In our tests on ten faces, ionisation energies were on average 0.4 eV off in HSE06 and 0.8 in r²SCAN, and up to 1.1 and 1.7 too low (MgO), and seven faces' affinities 0.3 and 0.4 eV off on average, and up to 0.9 and 1.2; the surface energy is untested."}, "notes": ["The band edges are the crystal's own, and leave out the face's states in the gap.", "The cut breaks 15.8 K–O (2.89 to 2.96 Å) and 5.3 K–F (2.66 to 2.72 Å) bonds per nm², for the two new faces together.", "The slab is bare and stoichiometric. A learned potential (PET-OMat) chose its cut and starting positions, from which r²SCAN relaxed it, with its middle held. A reconstruction may have been missed.", "The remaining notes are on the crystal's structure and ground state.", "In a chromate or an alkali metal's vanadate, the gap in r²SCAN can be too wide, as four were by 15 to 23% in our tests."], "values": {"surface_energy_J_per_m2": 0.27, "ionisation_energy_eV": 6.51, "electron_affinity_eV": 3.1, "ionisation_energy_hse06_eV": 7.34, "electron_affinity_hse06_eV": 2.54, "gap_at_face_eV": 2.6, "filled_surface_states_above_valence_top_eV": 0.55, "empty_surface_states_below_conduction_bottom_eV": 0.27, "tensile_surface_stress_averaged_over_directions_N_per_m": -0.1, "outer_atoms_move_out_from_slab_middle_A": {"O": -0.01}}, "structure": {"cell": {"a": 7.301, "b": 5.643, "c": 11.335}, "sites": [["K", "4c", 0.0273, 0.25, 0.2147], ["K", "4c", 0.3128, 0.25, 0.9113], ["V", "4c", 0.2973, 0.25, 0.5713], ["O", "8d", 0.1758, 0.0226, 0.6137], ["F", "4a", 0, 0, 0], ["F", "4c", 0.2273, 0.25, 0.4105], ["F", "4c", 0.4677, 0.25, 0.6934]], "relaxed_in": "r²SCAN", "starting_structure": "a calculated one from the Materials Project", "slab": {"atoms": 96, "thickness_A": 18.4, "surface_cell": {"a": 5.64, "b": 13.48, "gamma": 90.0}}}, "ground_state": {"method": "r²SCAN", "program": "dft", "energy_above_hull_meV_per_atom": 0, "magnetic_order": "none"}, "run_times": {"this_property": ["The learned potential PET-OMat, first guess at the structure, which DFT may not use (32 atoms): 15 s on 4 vCPUs (AMD EPYC).", "The learned potential PET-OMat, screening and relaxations of candidate slabs, 3 runs (at most 128 atoms): from 7.0 min (1 face) to 23 min (13 faces) on 16 vCPUs (AMD EPYC), summing to 39 min.", "r²SCAN relaxation in a fixed cell, 8 runs (cell with vacuum): from 17 s (32 atoms, 9 k-points, 5 steps) to 1.9 min (96 atoms, 6 k-points, 6 steps) on 16 vCPUs (Intel Xeon), summing to 8.3 min.", "r²SCAN single point, 5 runs (32 atoms): from 28 s (36 k-points) to 51 s (12 k-points, cell with vacuum) on 4 vCPUs (Intel Xeon), summing to 3.0 min.", "r²SCAN single point, 10 runs (cell with vacuum): from 9 s (64 atoms, 3 k-points) to 86 s (96 atoms, 8 k-points) on 16 vCPUs, summing to 7.8 min.", "r²SCAN single point with band energies, 4 runs (cell with vacuum): from 41 s (64 atoms, 12 k-points, bands at 22 k-points) to 2.6 min (96 atoms, 8 k-points, bands at 18 k-points) on 16 vCPUs, summing to 7.1 min.", "r²SCAN single point with band energies (32 atoms, 18 k-points, bands at 1 k-point): 20 s on 4 vCPUs (Intel Xeon).", "HSE06 single point with band energies (32 atoms, 18 k-points, bands at 2 k-points): 56 s on 16 vCPUs (Intel Xeon).", "HSE06 single point, 4 runs (cell with vacuum): from 79 s (64 atoms, 3 k-points) to 6.8 min (64 atoms, 6 k-points) on 16 vCPUs (Intel Xeon), summing to 16 min.", "Together these used 21 vCPU-hours.", "These runs were for 4 cuts of its faces together."]}}